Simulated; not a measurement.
{"formula": "NbRh2", "space_group": "Cmmm", "property": "optical response and colour of a metal", "method": {"name": "r²SCAN", "program": "dft", "known_error": "In our tests on 21 metals, its reflectance near 633 nm missed the measured one by 4 percentage points in the median, but by 19 to 28 in copper, TiN and AuAl₂, and in an earlier test by 38 in VN."}, "notes": ["The spectrum is that of independent particles, without local fields or spin–orbit coupling. The free electrons' damping isn't calculated, but taken as 0.1 eV. The transitions between bands are smeared by 0.1 eV, and their lifetimes, which would smooth peaks and dips, are left out.", "A reflectance is a flat surface's at normal incidence, and the colour is that of its mirror reflection in daylight. They and ε are means over polarisations. The film is free-standing and has that mean ε, and the sunlight is AM1.5G. The sphere is far smaller than the wavelength, and a value for a range is a mean over photon energy. The dip is the lowest clear local minimum from 390 to 750 nm, and its place is only rough.", "The lowest plasmon is taken as the first energy at which ε₁ rises through zero with an ε₂ under 2, or under 5 if that zero is sharp. The strongest peak of energy loss can lie far higher. Over 8 eV ε₁ often grazes zero, so the plasmon can be many eV wide, and another zero could have counted. Its energy hasn't been tested against measurement."], "values": {"unscreened_plasma_energy_of_free_electrons_eV": 4.15, "least_unscreened_plasma_energy_over_polarisations_eV": 3.52, "polarisation_of_plasmon_and_onset": "along a", "lowest_plasmon_eV": 9.83, "interband_onset_eV": null, "reflectance_percent": {"450 nm": 62, "550 nm": 62, "633 nm": 65, "650 nm": 65}, "permittivity_at_633_nm": {"ε1": 1.5, "ε2": 43}, "dip_in_reflectance": {"wavelength_nm": 510, "reflectance_percent": 61}, "interband_ε2": {"0.5 eV": 59, "0.75 eV": 54, "1 eV": 44, "1.25 eV": 43, "1.5 eV": 49, "2 eV": 42, "3 eV": 33, "5 eV": 10}, "colour_CIELAB": {"L*": 83, "a*": 2, "b*": 0, "C*": 2}, "sunlight_absorbed_by_an_opaque_piece_percent": 36, "daylight_through_a_10_nm_film_percent": 10, "width_of_hyperbolic_range_eV": 0.0, "absorption_of_a_small_sphere_in_water_um2_per_um3": {"400 to 700 nm": 7.2, "700 to 1350 nm": 2.6}, "mean_interband_ε2_from_800_to_2500_nm": 48}, "structure": {"cell": {"a": 3.898, "b": 11.988, "c": 3.83}, "sites": [["Nb", "4i", 0, 0.3455, 0], ["Rh", "2a", 0, 0, 0], ["Rh", "2c", 0.5, 0, 0.5], ["Rh", "4j", 0, 0.1665, 0.5]], "relaxed_in": "r²SCAN", "starting_structure": "a calculated one from the Open Quantum Materials Database"}, "ground_state": {"method": "r²SCAN", "program": "dft", "energy_above_hull_meV_per_atom": 0, "magnetic_order": "none"}, "notes_on_the_results": {"notes": ["The free electrons' plasma energy is 4.15 eV (4.9 along a, 3.5 along b and 3.9 along c). The plasmon is given for light polarised along a, where the crystal conducts best. That polarisation's ε₁ first rises through zero at 0.91 eV, but with an ε₂ of 53 that is too damped to count as a plasmon. The lowest zero that is sharp, or has little loss, is the plasmon at 9.83 eV.", "Up to 8 eV, the mean ε₂ of the transitions between bands has a local peak of 51 at 1.6 eV. For light polarised along a, the ε₂ of the transitions between bands is already over 1 at 0.3 eV, the lowest energy that is looked at, so no onset is given. A clear window, in which it stays under 1 just above the plasmon, is looked for only where the plasmon lies under 5 eV.", "At 633 nm, by axis, ε is 7.6 + 40i along a, −3.1 + 52i along b and −0.02 + 38i along c. Depending on the polarisation, it reflects 62% along a, 69% along b and 64% along c, a contrast of 7 points.", "The absorption of a small sphere of it in water has no strong, clear peak between 0.5 and 5 eV, but rises to 36 μm² per μm³ by 5 eV. The sphere's plasmon needs ε₁ near −3.5 and a small ε₂.", "From 1.90 eV to 3.00 eV, ε₁ is negative for one polarisation and positive for another, and that is the widest of several such stretches. But to count as hyperbolic it has to be larger in size than ε₂ in both, and no such range is 0.05 eV wide. Within that stretch it comes nearest at 2.72 eV, where ε is −6.1 + 35i along a, −0.84 + 33i along b and 5.8 + 34i along c."]}, "run_times": {"this_property": ["r²SCAN single point with independent-particle optics (6 atoms, 672 k-points, 58 empty bands): 25 min on 4 vCPUs (AMD EPYC)."]}}